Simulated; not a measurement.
{"formula": "Rb2Cd(SeO3)2", "space_group": "R-3m", "property": "electric field gradients and quadrupole couplings", "method": {"name": "r²SCAN", "program": "dft", "known_error": "In our tests on 74 crystals, 83 quadrupole couplings of various elements lay typically 10% from the measured ones, and within 25% four times in five, though small ones can be far off."}, "notes": ["The gradients are for atoms at rest. Vzz is the tensor's principal value of largest size. A coupling is the size of eQVzz/h, for the isotope's tabulated quadrupole moment Q (Stone, IAEA, INDC(NDS)-0833, 2021).", "The remaining notes are on the crystal's structure and ground state.", "The gap in r²SCAN is typically 20 to 30% too narrow, by our tests."], "structure": {"cell": {"a": 5.756, "c": 19.718}, "sites": [["Rb", "6c", 0, 0, 0.1968], ["Cd", "3a", 0, 0, 0], ["Se", "6c", 0, 0, 0.3732], ["O", "18h", 0.1546, 0.8454, 0.5903]], "relaxed_in": "r²SCAN", "starting_structure": "a measured one from the Crystallography Open Database"}, "values": {"sites": {"Rb": {"Vzz_1e21_V_per_m2": -1.04, "asymmetry": 0.0, "Vzz_axis": "along c", "isotope": "87Rb", "quadrupole_coupling_size_MHz": 3.36, "highest_NQR_line_MHz": 1.68}, "Cd": {"Vzz_1e21_V_per_m2": -2.14, "asymmetry": 0.0}, "Se": {"Vzz_1e21_V_per_m2": -33.6, "asymmetry": 0.0}, "O": {"Vzz_1e21_V_per_m2": 13.3, "asymmetry": 0.16, "isotope": "17O", "quadrupole_coupling_size_MHz": 8.22, "highest_NQR_line_MHz": 2.45}}}, "ground_state": {"method": "r²SCAN", "program": "dft", "energy_above_hull_meV_per_atom": 0, "magnetic_order": "none"}, "run_times": {"this_property": ["r²SCAN single point with electric field gradients (11 atoms, 245 k-points): 7 s on 4 vCPUs (AMD EPYC)."]}}